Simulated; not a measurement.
{"formula": "Cu2MgSiSe2S2", "space_group": "Fmm2", "property": "lattice thermal conductivity", "of": {"temperature_K": 300}, "method": {"name": "the phonons' Boltzmann equation with three-phonon, four-phonon and isotope scattering, and wave-like tunnelling between branches, on forces from r²SCAN", "program": "The DFT code, phono3py 4.13 and FourPhonon 1.3, with our own scripts for the force constants", "known_error": "In our test of r²SCAN near 300 K on 44 crystals that are bonded in three dimensions, it lay typically 13% above single crystals' measured values and 50% above polycrystals', and one in ten was off by a factor of 2."}, "notes": ["Se and S are ordered here on sites with like surroundings, over which a real sample may mix them at random. The conductivity is the ordered model's. Scattering by disorder is left out, so the disordered alloy's may be several times lower, above all where it mixes unlike masses.", "The conductivity is a mean over directions, for the perfect lattice as it is at 0 K, whether or not that survives to this temperature.", "The force constants were fitted to the forces in 178 randomly displaced supercells, with Born charges found by perturbation theory with r²SCAN.", "The strongest bonds set the cubic forces' share, which says little of a loosely held atom.", "The carriers' medians are weighted by the heat that each mode carries, and that of the free path needn't be the product of the other two. These medians follow whichever modes still carry the heat, so more scattering can raise them.", "Branches are counted from the lowest at each wavevector.", "The phonons' mesh has 1,620 wavevectors, and a listed mode's share of the heat is that of all its equivalent wavevectors together. The modes nearest Γ also stand for the longer waves that the mesh misses, so their shares, and those of the lowest frequencies, depend on the mesh.", "Tunnelling between branches is in the conductivity, and is left out of the shares of the heat and of the medians.", "The grains' walls are taken to scatter every phonon. The values by axis within one grain have the bulk crystal's tunnelling.", "Wavevectors q are in the reciprocal axes of the conventional cell.", "The remaining notes are on the crystal's structure and ground state.", "r²SCAN puts Cu's and Ag's filled d levels too high, so such a compound's gap is typically 0.6 to 1.1 eV too narrow, and can close."], "values": {"conductivity_W_per_m_K": 5.6, "conductivity_by_axis_W_per_m_K": {"a": 6.0, "b": 5.8, "c": 4.8}, "isotopically_pure_conductivity_W_per_m_K": 5.6, "conductivity_in_100_nm_grains_W_per_m_K": 2.7, "conductivity_by_axis_within_one_100_nm_grain_W_per_m_K": {"a": 3.6, "b": 2.5, "c": 2.1}, "frequency_below_which_heat_is_carried_in_100_nm_grains_cm-1": {"50%": 49, "90%": 149}, "percent_of_heat_by_the_lowest_three_branches_in_100_nm_grains": 71, "lattice_thermal_diffusivity_mm2_per_s": 3.0, "isochoric_heat_capacity_MJ_per_m3_K": 1.84, "heat_carriers": {"median_free_path_nm": 120, "median_speed_km_per_s": 2.5, "median_lifetime_ps": 43, "percent_of_heat_capacity_that_carries_half_the_heat": 0.42}, "frequency_below_which_heat_is_carried_cm-1": {"50%": 36, "90%": 107}, "percent_of_heat_by_frequency_cm-1": {"0 to 20": 20, "20 to 40": 35, "40 to 60": 26, "60 to 80": 6, "80 to 100": 2, "100 to 120": 2, "120 to 140": 2, "140 to 160": 2, "over 160": 4}, "percent_of_heat_by_branch": {"1": 35, "2": 32, "3": 19, "4": 1, "5": 2, "6": 1, "7 to 24": 11}, "modes_that_carry_the_most_heat": [{"branch": 2, "at": "q = (0, 1/9, 0)", "equivalent_wavevectors": 2, "frequency_cm-1": 16, "speed_km_per_s": 3.2, "lifetime_ps": 330, "percent_of_heat": 3.2}, {"branch": 1, "at": "q = (0, 1/9, 1/5)", "equivalent_wavevectors": 4, "frequency_cm-1": 19, "speed_km_per_s": 2.5, "lifetime_ps": 210, "percent_of_heat": 2.6}, {"branch": 3, "at": "q = (0, 1/9, 0)", "equivalent_wavevectors": 2, "frequency_cm-1": 25, "speed_km_per_s": 5.2, "lifetime_ps": 100, "percent_of_heat": 2.6}, {"branch": 1, "at": "q = (0, 1/9, 0)", "equivalent_wavevectors": 2, "frequency_cm-1": 10, "speed_km_per_s": 2.0, "lifetime_ps": 620, "percent_of_heat": 2.4}, {"branch": 1, "at": "q = (1/9, 0, 0)", "equivalent_wavevectors": 2, "frequency_cm-1": 10, "speed_km_per_s": 2.0, "lifetime_ps": 600, "percent_of_heat": 2.3}, {"branch": 3, "at": "q = (0, 1/9, 1/5)", "equivalent_wavevectors": 4, "frequency_cm-1": 42, "speed_km_per_s": 5.1, "lifetime_ps": 41, "percent_of_heat": 2.2}, {"branch": 3, "at": "q = (1/9, 1/9, 1/5)", "equivalent_wavevectors": 8, "frequency_cm-1": 47, "speed_km_per_s": 4.5, "lifetime_ps": 28, "percent_of_heat": 2.0}, {"branch": 1, "at": "q = (1/9, 0, 1/5)", "equivalent_wavevectors": 4, "frequency_cm-1": 18, "speed_km_per_s": 2.4, "lifetime_ps": 170, "percent_of_heat": 2.0}], "heat_capacity_weighted_anharmonic_linewidth_percent_of_frequency": 2.4, "cubic_forces_at_classical_thermal_displacements_percent_of_harmonic": 20, "four_phonon_percent_of_heat_carrying_phonons_scattering": 13, "tunnelling_percent_of_conductivity": 2}, "structure": {"cell": {"a": 7.811, "b": 7.832, "c": 10.548}, "sites": [["Cu", "8b", 0.25, 0.25, 0], ["Mg", "4a", 0, 0, 0.2234], ["Si", "4a", 0, 0, 0.7328], ["Se", "8c", 0, 0.2318, 0.864], ["S", "8d", 0.2214, 0, 0.6101]], "relaxed_in": "r²SCAN", "starting_structure": "a calculated one from the Open Quantum Materials Database"}, "ground_state": {"method": "r²SCAN", "program": "dft", "energy_above_hull_meV_per_atom": 25, "magnetic_order": "none"}, "notes_on_the_results": {"notes": ["The conductivity would be 16% higher without four-phonon scattering, and 1% lower in the relaxation-time approximation.", "Our own correction for the longest sound waves, which phono3py's mesh samples poorly, gives 14% of the conductivity.", "Tunnelling isn't calculated again for the mean values without four-phonon scattering, with one isotope of each element and in grains, but is held at 0.14 W/(m K).", "By the fitted force constants, the lowest optical mode at Γ is 68 cm⁻¹, with 45% of its kinetic energy on Cu, 40% on Se and 11% on Mg; and the lowest mode of the waves that double the cell, at the zone-boundary point q = (0, 1, 0), is 48 cm⁻¹, with 65% of its kinetic energy on Cu and 29% on Se.", "A separate calculation of its harmonic spectrum, by frozen waves, found no imaginary mode at its own wavevectors."]}, "run_times": {"this_property": ["Drawing of randomly displaced supercells: 1 s on 4 vCPUs (Intel Xeon).", "r²SCAN single point, 76 runs: from 10 s (24 atoms, 32 k-points) to 26 s (40 atoms, 24 k-points) on 16 vCPUs, summing to 19 min.", "r²SCAN single point, 106 runs: from 18 s (24 atoms, 12 k-points) to 42 s (32 atoms, 12 k-points) on 4 vCPUs (AMD EPYC), summing to 54 min.", "r²SCAN DFPT permittivity and Born charges with their ground state (8 atoms, 96 k-points, further k-points of its own for the field's response): 27 s on 16 vCPUs (AMD EPYC).", "phono3py and FourPhonon, phonon Boltzmann transport with three-phonon scattering and randomly sampled four-phonon processes, after a fit of force constants to given forces (8 atoms, 1,620 three-phonon q-points): 9.0 min on 16 vCPUs (AMD EPYC).", "Together these used 11 vCPU-hours."]}}